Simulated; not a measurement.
{"formula": "Ni12SnB5", "space_group": "Immm", "property": "orbital make-up of the electronic states", "method": {"name": "r²SCAN, with Löwdin's projections of the states", "program": "our DFT code", "known_error": "In our tests on 61 crystals, our DFT code and VASP agreed within 0.05 eV on a centre and 1 point on a share nine times in ten, but another choice of orbitals often changes a share by 10 to 60% of itself, and typically moves a centre by 0.1 eV, or by 0.3 for an early metal's d and 0.7 for a metal's p."}, "notes": ["Our DFT code projects the states on free atoms' orbitals, made orthogonal by Löwdin's method, and our own script averages over energy, so counts and shares are approximate.", "A shell's centre is the mean energy of the middle 80% of its filled states, over all its element's atoms, and its marks are the means around their 10% and 90% points. Its count includes its share of the bonds, so a formally empty shell has one too.", "Energies are from the Fermi level, and states are counted down to −12 eV, or −17 for Sn 5s, Sn 5p and B 2p. A shell may have gaps between its marks, so its centre is a mean and needn't be a level. Weight in a distant band can pull a mark far out, and the centre too.", "Densities of states are of both spins, and are converged to about 5%, except beside narrow peaks and in dips. Those at the Fermi level are averaged over about 0.1 eV, so beside a steep edge they take in its tail.", "The rest of the states lies in shells that aren't named, such as most elements' outer s, or in no orbital, as between the atoms. Most metals' empty p shells aren't projected on, so their neighbours' counts and shares take in part of that weight.", "These states are calculated without spin–orbit coupling, which would split Sn 5p."], "values": {"filled_shells": {"Ni 3d": {"electrons_per_atom": 8.8, "centre_eV": -2.27, "lower_mark_eV": -4.5, "upper_mark_eV": -0.7}, "Sn 5s": {"electrons_per_atom": 1.4, "centre_eV": -9.27, "lower_mark_eV": -11.0, "upper_mark_eV": -4.8}, "Sn 5p": {"electrons_per_atom": 3.1, "centre_eV": -4.78, "lower_mark_eV": -7.3, "upper_mark_eV": -2.2}, "B 2p": {"electrons_per_atom": 2.7, "centre_eV": -5.33, "lower_mark_eV": -8.9, "upper_mark_eV": -2.3}}, "states_at_the_fermi_level_per_eV_per_atom": 0.52, "mean_states_per_eV_per_atom_in_ranges_from_the_fermi_level": {"−1.5 to 0 eV": 1.24, "−0.3 to 0 eV": 0.53, "0 to 0.3 eV": 0.48, "0 to 1.5 eV": 0.38}, "shares_at_the_fermi_level_percent": {"Ni 3d": 74, "B 2p": 13, "Sn 5p": 5, "the rest": 8}, "states_at_the_fermi_level_per_eV_per_atom_of_its_element": {"Ni 3d": 0.58, "Sn 5s": 0.033, "Sn 5p": 0.47, "B 2p": 0.24}}, "structure": {"cell": {"a": 6.72, "b": 6.748, "c": 7.616}, "sites": [["Ni", "8l", 0, 0.1852, 0.2839], ["Ni", "8m", 0.3186, 0, 0.18], ["Ni", "8n", 0.2185, 0.3211, 0], ["Sn", "2a", 0, 0, 0], ["B", "2c", 0.5, 0.5, 0], ["B", "4h", 0, 0.3549, 0.5], ["B", "4j", 0.5, 0, 0.3841]], "relaxed_in": "r²SCAN", "starting_structure": "a calculated one from the Alexandria database"}, "ground_state": {"method": "r²SCAN", "program": "our DFT code", "energy_above_hull_meV_per_atom": 87, "magnetic_order": "none"}, "notes_on_the_results": {"notes": ["Within 1.5 eV of the Fermi level the density of states, per eV and atom and averaged over about 0.1 eV, is highest (1.81) at −1.15 eV. Within 1.5 eV of the Fermi level it is lowest (0.26) at the upper end of that range."]}, "run_times": {"this_property": ["Our DFT code, r²SCAN single point with density of states (18 atoms, 8×8×8 k-mesh, 14×14×14 k-mesh for the density of states): 2.7 min on 16 vCPUs (Intel Xeon)."]}}